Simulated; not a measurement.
{"formula": "Mg2Ir2Si", "space_group": "C2/c", "property": "optical response and colour of a metal", "method": {"name": "r²SCAN", "program": "dft", "known_error": "In our tests on 21 metals, its reflectance near 633 nm missed the measured one by 4 percentage points in the median, but by 19 to 28 in copper, TiN and AuAl₂, and in an earlier test by 38 in VN."}, "notes": ["The spectrum is that of independent particles, without local fields or spin–orbit coupling. The free electrons' damping isn't calculated, but taken as 0.1 eV. The transitions between bands are smeared by 0.1 eV, and their lifetimes, which would smooth peaks and dips, are left out.", "A reflectance is a flat surface's at normal incidence, and the colour is that of its mirror reflection in daylight. They and ε are means over polarisations. The film is free-standing and has that mean ε, and the sunlight is AM1.5G. The sphere is far smaller than the wavelength, and a value for a range is a mean over photon energy.", "The lowest plasmon is taken as the first energy at which ε₁ rises through zero with an ε₂ under 2, or under 5 if that zero is sharp. The strongest peak of energy loss can lie far higher. Over 8 eV ε₁ often grazes zero, so the plasmon can be many eV wide, and another zero could have counted. Its energy hasn't been tested against measurement."], "values": {"unscreened_plasma_energy_of_free_electrons_eV": 2.14, "least_unscreened_plasma_energy_over_polarisations_eV": 1.74, "polarisation_of_plasmon_and_onset": "in the direction in which the crystal conducts best", "lowest_plasmon_eV": 18.89, "interband_onset_eV": null, "reflectance_percent": {"450 nm": 44, "550 nm": 43, "633 nm": 44, "650 nm": 44}, "permittivity_at_633_nm": {"ε1": 2.7, "ε2": 14}, "interband_ε2": {"0.5 eV": 57, "0.75 eV": 41, "1 eV": 45, "1.25 eV": 27, "1.5 eV": 19, "2 eV": 14, "3 eV": 11, "5 eV": 7.4}, "colour_CIELAB": {"L*": 72, "a*": 0, "b*": -1, "C*": 1}, "sunlight_absorbed_by_an_opaque_piece_percent": 48, "daylight_through_a_10_nm_film_percent": 31, "width_of_hyperbolic_range_eV": 0.0, "absorption_of_a_small_sphere_in_water_um2_per_um3": {"400 to 700 nm": 16, "700 to 1350 nm": 6.5}, "mean_interband_ε2_from_800_to_2500_nm": 37}, "structure": {"cell": {"a": 9.549, "b": 5.253, "c": 6.98, "beta": 101.4}, "sites": [["Mg", "8f", 0.1446, 0.1342, 0.1441], ["Ir", "8f", 0.133, 0.3554, 0.5113], ["Si", "4e", 0, 0.5832, 0.25]], "relaxed_in": "r²SCAN", "starting_structure": "a guess, made by putting other elements into another crystal's structure, and relaxing or resizing it with learned potentials"}, "ground_state": {"method": "r²SCAN", "program": "dft", "energy_above_hull_meV_per_atom": 0, "magnetic_order": "none"}, "notes_on_the_results": {"notes": ["The free electrons' plasma energy is 2.14 eV (2.6 at 6° from c, 2.0 along b and 1.7 nearly perpendicular to the bc plane). The plasmon is given for light polarised in the direction in which the crystal conducts best. That polarisation's ε₁ first rises through zero at 0.27 eV, but with an ε₂ of 72 that is too damped to count as a plasmon. The lowest zero that is sharp, or has little loss, is the plasmon at 18.89 eV.", "Up to 8 eV, the mean ε₂ of the transitions between bands has a local peak of 59 at 0.6 eV. For light polarised in the direction in which the crystal conducts best, the ε₂ of the transitions between bands is already over 1 at 0.3 eV, the lowest energy that is looked at, so no onset is given. A clear window, in which it stays under 1 just above the plasmon, is looked for only where the plasmon lies under 5 eV.", "At 633 nm, by axis, ε is 1.4 + 17i at 45° from c, 2.2 + 13i at 33° from a and 4.4 + 11i along b. Depending on the polarisation, the reflectance runs from 38 to 51%, a contrast of 13 points.", "The absorption of a small sphere of it in water has no strong, clear peak between 0.5 and 5 eV, but rises to 63 μm² per μm³ by 5 eV. The sphere's plasmon needs ε₁ near −3.5 and a small ε₂.", "From 2.44 eV to 8 eV, the highest that is looked at, ε₁ is negative for one polarisation and positive for another, and that is the widest of several such stretches. But to count as hyperbolic it has to be larger in size than ε₂ in both, and no such range is 0.05 eV wide. Within that stretch it comes nearest at 3.68 eV, where ε is −3.7 + 11i perpendicular to the ab plane and 4.6 + 13i along a."]}, "run_times": {"this_property": ["r²SCAN single point with independent-particle optics (10 atoms, 384 k-points, 192-point k-mesh for the optics, 131 bands, k·p interpolation between the k-points): 55 s on 16 vCPUs (Intel Xeon)."]}}